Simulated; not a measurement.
{"title": "Diffusion of Zr through Pd₂Si, by Pd vacancies", "series": ["Guests in Pd₂Si, on the Pd site", "Zr in silicides, on a metal's site"], "method": "Plane-wave PAW DFT in our DFT code, in a neutral periodic cell of the ideal crystal, of fixed size, at 0 K, with no zero-point energy or spin–orbit coupling. The learned potential PET-OMat-S 1.0 proposed starting structures, and gives none of the values. r²SCAN relaxed them with quicker settings: a 2×2×2 k-mesh, a smearing of 0.2 eV, coarser grids, larger cores for a host's late metals, and plane waves that fade out around 390 eV. r²SCAN's energies are single points at those structures, on a 6×6×5 mesh (interpolated from a coarser one) with that cutoff at 390 eV and a search for lower electronic and magnetic states, and are extrapolated from a smearing of 0.1 eV to none. PBEsol, RPBE and optB86b-vdW gave single points on the coarse mesh, with spin only where r²SCAN has moments and with those structures stretched to each one's own lattice, and take r²SCAN's correction for the mesh.", "search": "The potential found 22 forms and tried 69 paths between them. r²SCAN then made 25 relaxations, screened the saddles that could matter by single points, and made 24 climbing-image elastic bands, from bent starts. No saddle's vibrations were calculated. The search allows one vacancy, within 5.1 Å of the guest, and at most one host atom on a wrong site, so it leaves out clusters of vacancies. This is diffusion through the perfect lattice, while in a real film grain boundaries are often much faster.", "definitions": "The migration barrier is the highest saddle of the lowest path found on which the guest can travel without end, over the defect's lowest form. The pair has to travel as a whole, so the vacancy must also get round the guest, or leave it and come back. A binding energy is positive where the two attract. The activation energies are the highest saddle over the lone guest on its site, with and without the cost of making the vacancy, and hold at low temperature while few guests are paired. But where a vacancy costs less than the binding energy, most guests on these sites are paired in equilibrium, so the one with equilibrium vacancies counts from the pair, and equals the migration barrier. Clusters aren't allowed for. A guest that prefers another sort of site has to pay that difference too. A removed host atom goes to a reservoir at either of two limits. Each is where the host meets that pure element (face-centred cubic Pd; diamond-cubic Si) or, if that comes first, where the other element's vacancies cost nothing. Each method has its own limits, which are named as in r²SCAN. These are outer bounds, which ignore antisites, the host's other compounds and any that the guest would form. A relaxation volume is by how much the defect would swell the crystal at a fixed shape (which the bulk modulus also assumes), and directions are on the conventional cell's three axes.", "known_errors": "Against measurements, the main method's activation energies with equilibrium vacancies, taken at a pure element's chemical potential or midway between the two and not at these records' narrower limits, were 51% off on average (2.25 eV, and at worst 101% too high, for Mo in MoSi₂) for 10 cases in TiC, ZrC, NbC, NiAl, MoSi₂, TiSi₂, CoSi₂ and TiN, and 9 were too high. That misses our mark for the values. The other functionals erred alike. The cell's size and the search's limits explain a part. The rest, which wasn't tested, is probably that real samples are off stoichiometry, and diffuse by clusters of defects or along boundaries. So diffusion in a real film may be many decades faster. The barrier wasn't checked apart from the other terms. In tests, a final mesh 1.6 times as dense moved 9 barriers by 0.01 eV on average (0.4% of their size, and 0.03 eV at most), and 21 vacancies' formation energies by 0.03 eV on average (1.4% of their size, and 0.13 eV at most). Cells of twice the size moved 14 barriers by 0.09 eV on average (3.0% of their size, and 0.39 eV at most), and 12 vacancies' formation energies by 0.07 eV on average (2.3% of their size, and 0.29 eV at most). VASP in our DFT code's place moved 7 barriers by 0.01 eV on average (0.3% of their size, and 0.02 eV at most), and 4 vacancies' formation energies by 0.01 eV on average (0.3% of their size, and 0.02 eV at most). The search can miss a lower path or form. Of 53 routes that a test searched again, twice as hard and with other potentials, 4 ended with a saddle or a resting form over 0.1 eV lower, and 2 with one that much higher, by up to 23% of the barrier. Binding energies are less sure in proportion. The denser mesh moved 7 of them by 0.03 eV on average (9% of their size, and 0.06 eV at most), and the larger cells moved 10 by 0.04 eV (10%, and 0.14 eV at most).", "doubts": ["Some of these results are doubtful; see the notes after them."], "host": {"name": "Pd₂Si", "structure": "Fe₂P type", "space_group": "P-62m (189)", "r²SCAN lattice constants, Å": [6.468, 6.468, 3.505], "r²SCAN bulk modulus, GPa": 194, "supercell": "108 sites, at least 11.2 Å from their images", "formation energy, eV per atom": {"r²SCAN": -0.69, "PBEsol": -0.76, "RPBE": -0.66, "optB86b-vdW": -0.67}, "r²SCAN mean Bader charges, e": {"Pd": -0.39, "Si": 0.78}, "r²SCAN chemical potentials, in eV from the pure elements'": {"Pd-rich": {"Pd": 0.0, "Si": -2.08}, "Si-rich": {"Pd": -1.04, "Si": 0.0}}}, "values": {"migration barrier, eV": {"r²SCAN": 1.38, "PBEsol": 1.55, "RPBE": 1.28, "optB86b-vdW": 1.51}, "vacancy's formation energy, eV": {"against pure Pd": {"r²SCAN": 1.58, "PBEsol": 1.71, "RPBE": 1.44, "optB86b-vdW": 1.64}, "Pd-rich": {"r²SCAN": 1.58, "PBEsol": 1.71, "RPBE": 1.44, "optB86b-vdW": 1.64}, "Si-rich": {"r²SCAN": 0.54, "PBEsol": 0.57, "RPBE": 0.45}}, "activation energy with equilibrium vacancies, eV": {"Pd-rich": {"r²SCAN": 2.84, "PBEsol": 3.13, "RPBE": 2.63, "optB86b-vdW": 2.97}, "Si-rich": {"r²SCAN": 1.8, "PBEsol": 1.98, "RPBE": 1.64, "optB86b-vdW": 1.96}}, "binding energy of the lowest pair, eV": {"r²SCAN": 0.11, "PBEsol": 0.14, "RPBE": 0.09, "optB86b-vdW": 0.17}, "activation energy at a fixed concentration of vacancies, eV": {"r²SCAN": 1.27, "PBEsol": 1.41, "RPBE": 1.19, "optB86b-vdW": 1.34}, "the path's highest hop that moves the guest": {"in which": "the guest moves 3.41 Å", "its top over the lowest pair, eV": {"r²SCAN": 1.32, "PBEsol": 1.55, "RPBE": 1.28, "optB86b-vdW": 1.51}}, "directions": "That barrier is for travel within the (0 0 1) plane or any equivalent. A vacancy that goes further than 5.1 Å from the guest wasn't tried, and might open more directions at that barrier.", "migration barrier in all three dimensions (an upper bound), eV": {"r²SCAN": 2.04, "PBEsol": 2.18, "RPBE": 1.82, "optB86b-vdW": 2.01}}, "rates": {"about": "Each is log₁₀ of a rate in s⁻¹, as ν exp(−E/kT) with that functional's energy. ν is 3 THz, the frequency in a sine-shaped well of the limiting hop's r²SCAN height, length and mass. That leaves out the entropy and the number of equivalent hops, which can add two or more decades, and an error of 0.1 eV is 0.75 decades at 400 °C.", "one pair's passages over the highest saddle": {"100 °C": {"r²SCAN": -6.1, "PBEsol": -8.5, "RPBE": -4.8, "optB86b-vdW": -8.0}, "400 °C": {"r²SCAN": 2.2, "PBEsol": 0.9, "RPBE": 2.9, "optB86b-vdW": 1.1}, "800 °C": {"r²SCAN": 6.0, "PBEsol": 5.2, "RPBE": 6.5, "optB86b-vdW": 5.4}}}, "the lowest form, in r²SCAN": {"form": "The guest is on a site of Pd, 0.12 Å from its centre. Empty site: Pd (4.7 Å from the guest).", "guest's nearest atoms' distances, Å": {"Si": [2.81, 2.81, 2.82, 2.82, 2.92], "Pd": [2.82, 2.83, 2.92, 2.93, 2.95, 2.95, 3.16, 3.18, 3.28, 3.31, 3.43, 3.49]}, "guest's Bader charge, e": 1.71, "guest's Bader volume, Å³": 13.0, "guest's moment, μB": 0.0, "relaxation volume, Å³": 0.6, "atoms around the guest (x y z from it, Å)": "Si 0.58 1.93 1.96; Si 0.58 -1.93 1.97; Si 0.57 -1.93 -1.97; Si 0.58 1.94 -1.97; Pd 2.11 0.00 1.88; Pd 2.10 0.00 -1.90; Si -2.92 0.01 0.04; Pd -1.88 1.46 -1.70; Pd -1.88 -1.46 -1.70; Pd -1.91 -1.47 1.70; Pd -1.91 1.47 1.70; Pd 2.35 2.10 -0.01; Pd 2.38 -2.12 -0.01; Pd -0.55 -3.23 -0.01; Pd -0.58 3.26 -0.02; Pd -0.20 0.01 3.42; Pd -0.17 0.01 -3.48"}, "the highest saddle, in r²SCAN": {"on a hop in which": "an atom of Pd moves 2.58 Å", "guest's nearest atoms' distances, Å": {"Si": [2.75, 2.81, 2.88, 2.89, 3.06], "Pd": [2.75, 2.82, 2.86, 2.95, 3.01, 3.05, 3.2, 3.27, 3.43, 3.47, 3.56]}, "guest's Bader charge, e": 1.69, "guest's Bader volume, Å³": 13.5, "guest's moment, μB": 0.0, "relaxation volume, Å³": 7.4, "atoms around the guest (x y z from it, Å)": "Si 0.49 1.79 2.02; Pd 2.00 -0.11 -1.88; Si 0.49 -2.08 -1.83; Pd 2.01 -0.13 1.97; Pd -1.88 1.37 -1.67; Si 0.49 -2.03 1.99; Si -2.89 -0.08 0.07; Pd -1.91 1.37 1.78; Pd -1.98 -1.60 -1.60; Pd -1.93 -1.57 1.76; Si 0.46 1.66 -2.52; Pd 2.28 -2.25 0.04; Pd 2.54 2.05 0.15; Pd -0.63 -3.37 0.08; Pd -0.31 -0.37 -3.43"}, "path": {"about": "Energies here are r²SCAN's with the quicker settings, over form A, which is the lowest with the final ones. These hops can be repeated without end, and each round advances the guest by 3.23 Å along [0 1 0] on average.", "forms": {"A": {"energy, eV": 0.0, "form": "The guest is on a site of Pd, 0.12 Å from its centre. Empty site: Pd (4.7 Å from the guest)."}, "B": {"energy, eV": 0.12, "form": "The guest is on a site of Pd, 0.16 Å from its centre. Empty site: Pd (4.5 Å from the guest)."}, "C": {"energy, eV": 0.31, "form": "The guest is on a site of Pd, 0.15 Å from its centre. Empty site: Pd (2.9 Å from the guest)."}, "D": {"energy, eV": 0.21, "form": "The guest is on a site of Pd, 0.21 Å from its centre. Empty site: Pd (3.5 Å from the guest)."}, "E": {"energy, eV": 0.12, "form": "The guest is on a site of Pd, 0.17 Å from its centre. Empty site: Pd (4.7 Å from the guest)."}, "F": {"energy, eV": 0.2, "form": "The guest is on a site of Pd, 0.18 Å from its centre. Empty site: Pd (3.3 Å from the guest)."}}, "hops": [{"from": "A", "to": "B", "in which": "an atom of Pd moves 2.65 Å", "top, eV": 1.3}, {"from": "B", "to": "C", "in which": "an atom of Pd moves 2.58 Å", "top, eV": 1.31}, {"from": "C", "to": "D", "in which": "an atom of Pd moves 2.54 Å", "top, eV": 1.09}, {"from": "D", "to": "E", "in which": "an atom of Pd moves 2.58 Å", "top, eV": 1.41}, {"from": "E", "to": "F", "in which": "an atom of Pd moves 2.7 Å", "top, eV": 1.0}, {"from": "F", "to": "D", "in which": "the guest moves 3.41 Å", "top, eV": 1.36}, {"from": "D", "to": "C", "in which": "an atom of Pd moves 2.54 Å", "top, eV": 1.09}, {"from": "C", "to": "B", "in which": "an atom of Pd moves 2.58 Å", "top, eV": 1.31}, {"from": "B", "to": "A", "in which": "an atom of Pd moves 2.65 Å", "top, eV": 1.3}]}, "notes_on_the_results": {"doubts": ["With the lone guest the whole cell distorts (its far half by 0.62 Å), so that energy may depend much on the cell's size."]}, "run_times": ["r²SCAN relaxation of the perfect supercell, in our DFT code (108 atoms): 83 s on 16 vCPUs (AMD EPYC).", "r²SCAN single points at the full cutoff, on the fine mesh with a search for lower electronic states, and on the coarse mesh, in our DFT code, 10 runs (107 to 108 atoms): 28 to 51 s each on one H100.", "single points in PBEsol, RPBE, optB86b-vdW, in our DFT code, 4 runs (107 to 108 atoms): 10 to 39 s each on one H100.", "relaxations of a reference crystal or molecule in each functional, in our DFT code, 8 runs (1 to 9 atoms): 5 to 43 s each on 8 vCPUs (AMD EPYC, Intel Xeon).", "a search for forms and paths with the learned potential PET-OMat-S 1.0, which only proposes structures (107 atoms): 770 s on 8 vCPUs (AMD EPYC).", "a stretch of the search for the lowest path, which is many r²SCAN relaxations and elastic bands, in our DFT code (107 atoms): 587 s on one H100.", "a search for single sites' forms with the learned potential PET-OMat-S 1.0, which only proposes structures, 2 runs (107 to 108 atoms): 202 to 696 s each on 4 vCPUs (AMD EPYC, Intel Xeon).", "r²SCAN relaxations of one site, in our DFT code, 2 runs (107 to 108 atoms): 579 to 1,227 s each on 8 vCPUs (AMD EPYC 9755, Intel Xeon)."]}